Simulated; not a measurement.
{"formula": "Sr(NO2)2·H2O", "space_group": "P2_1", "property": "refractive index and optical absorption", "method": {"name": "r²SCAN by independent particles, moved to HSE06's gap, without excitons, local fields, phonons or spin–orbit coupling", "program": "dft", "known_error": "In our tests on 54 crystals with direct gaps over 1.2 eV, it missed the refractive index measured below the gap by 3% on average, while Abbe numbers were about a quarter too high, and absorption near the edge was often only half the measured."}, "notes": ["The nitrite ion also absorbs light near 3.5 eV, by an excitation within the ion, which a band gap leaves out (in water at 354 nm: Holliman et al., 2017, Sci. Rep. 7, 11105).", "Coordinates of k are in the reciprocal axes of the conventional cell.", "The remaining notes are on the crystal's structure and ground state.", "The gap in r²SCAN is typically 20 to 30% too narrow, by our tests."], "values": {"refractive_index_at_long_wavelengths": 1.59, "electronic_permittivity": 2.52, "refractive_index_at_589_nm": 1.61, "refractive_index_at_589_nm_by_polarisation": {"at 27° from c": 1.57, "along b": 1.6, "at 18° from a": 1.65}, "birefringence_at_long_wavelengths": 0.074, "birefringence_at_589_nm": 0.078, "abbe_number": 37, "onset_of_direct_absorption_at_1_per_μm_eV": 4.21, "onset_above_band_gap_eV": 0.01, "onset_of_direct_absorption_at_10_per_μm_eV": 5.98, "direct_absorption_at_589_nm_per_μm": 0, "efficiency_of_an_ideal_solar_cell_0.5_μm_thick_by_direct_absorption_percent": 0.0}, "measured": ["Measured on Sr(NO2)2(H2O) (monoclinic): refractive index 1.588 (at 589 nm, single value given).", "Measured on Sr(NO2)2(H2O) (phase not stated): refractive index 1.588 (at 589 nm)."], "structure": {"cell": {"a": 4.488, "b": 8.905, "c": 12.54, "beta": 99.05}, "sites": [["Sr", "2a", 0.0706, 0, 0.4301], ["Sr", "2a", 0.1216, 0.7769, 0.0786], ["N", "2a", -0.0054, 0.6831, 0.8099], ["N", "2a", 0.422, 0.3786, 0.7653], ["N", "2a", 0.4719, 0.0145, 0.0027], ["N", "2a", 0.4735, 0.7614, 0.4828], ["H", "2a", 0.0896, 0.5695, 0.2823], ["H", "2a", 0.151, 0.8845, 0.672], ["H", "2a", 0.1525, 0.4698, 0.1905], ["H", "2a", 0.3999, 0.0093, 0.6843], ["O", "2a", 0.0017, 0.7113, 0.7122], ["O", "2a", 0.0293, 0.7962, 0.8705], ["O", "2a", 0.1455, 0.3467, 0.7573], ["O", "2a", 0.205, 0.9815, 0.6427], ["O", "2a", 0.2251, 0.5622, 0.2286], ["O", "2a", 0.246, 0.2766, 0.5094], ["O", "2a", 0.2526, 0.4932, 0.9955], ["O", "2a", 0.3797, 0.1393, 0.9633], ["O", "2a", 0.3914, 0.6323, 0.5054], ["O", "2a", 0.4873, 0.4603, 0.6919]], "relaxed_in": "r²SCAN", "starting_structure": "a calculated one from the Materials Project"}, "ground_state": {"method": "r²SCAN", "program": "dft", "energy_above_hull_meV_per_atom": 103, "magnetic_order": "none"}, "notes_on_the_results": {"notes": ["Every transition is moved up by 1.47 eV, which makes the least direct gap 4.21 eV, as in HSE06. That is also its band gap.", "The transition across r²SCAN's least direct gap, at the zone-boundary point k = (0.5, 0, 0), is weak: its Kane energy 2|p|²/m is 0.03 eV, as a mean over polarisations. The first transition at that point whose mean Kane energy is 1 eV or more lies 2.46 eV higher.", "The polarisations' onsets lie close together: their spread, from where one reaches 1 per μm to where all do, is 0.05 eV.", "Up to 11 eV, the mean ε₂, smoothed, has peaks of 0.39 at 5.0 eV and 5.0 at 6.9 eV.", "The onsets share the error of HSE06's gap. In our tests on crystals other than halides to which it gave 4 to 6 eV, HSE06 missed 14 measured band gaps by 0.4 eV on average, nearly always too narrow, and 28 edges of absorption by as much, either way."]}, "run_times": {"this_property": ["HSE06 single point with band energies (40 atoms, 20 k-points, bands at 6 k-points): 74 s on 16 vCPUs (AMD EPYC).", "r²SCAN single point with independent-particle optics, 2 runs (40 atoms, 42 k-points): 43 s (1 k-point for the optics, 80 empty bands) and 8.4 min (131 empty bands) on 16 vCPUs (AMD EPYC).", "Together these used 2.8 vCPU-hours."]}}